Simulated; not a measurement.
{"material": "Hf0.5Zr0.5O2 with Sc on 6.25% of the cation sites and compensating vacancies on 1.56% of the O sites, stress-free", "series": ["Hf0.5Zr0.5O2 with 2 X on cation sites and 1 anion vacancy, in a cell of 32 formula units, stress-free: the element X changes", "Fluorite oxides with 2 Sc on cation sites and 1 anion vacancy, in a cell of 32 formula units, stress-free: the host changes", "Hf0.5Zr0.5O2 with 2n Sc on cation sites and n anion vacancies, in a cell of 32 formula units, stress-free: the number n changes"], "method": "Plane-wave PAW DFT in our DFT code, with static nuclei, in a neutral periodic cell of 32 formula units, Hf15Zr15Sc2O63. Structures were searched with the learned potential PET-MAD, which also proposed the steps, and relaxed on r²SCAN+rVV10's forces at the k-point (¼, ¼, ¼). Values in r²SCAN, PBEsol and LDA are each relaxed again in that functional, on its own lattice, and HSE06's are single points on the r²SCAN+rVV10 structures. Energies, gaps and charges are taken on four k-points that include Γ, after a search for lower electronic states, which also tries spin in the main method, and in the others if the gap is narrow. A gap is between the last filled and the first empty level there, a defect's included. The smooth cutoff is centred at 570 eV, or 510 eV in HSE06. The cell's edges are free and its angles held. The polar phase's long axis is a, its polar and spacer layers alternate along b, and its polar axis is c. Space groups are those of the pure oxides. The starting state was tested for a plateau by relaxing its atoms further, towards 0.001 eV/Å, and then its cell if they moved, and any fall of over 0.5 meV per formula unit was kept. The reversed states and any minimum on a route weren't tested so. The cations are in one fixed quasi-random arrangement. Coordinations are Hoppe's effective ones, with their weighted bond lengths. The dopants' and vacancies' sites aren't searched again in the reversed state, so it can differ in energy. Uniform reversal is a climbing elastic band on which the rows of anions along c are held in step, as is the ions' net shift along a and b. The atoms are otherwise free. A barrier is its top over the starting state. That top wasn't tested for a second unstable direction, so a lower way may lie beside it. The polarisation is half the charge that a reversal moves along c, by Berry phases. Those phases, and the images' and the reversed state's energies, are at (¼, ¼, ¼). The steepest slope is the field along c at which the band's own path would run downhill throughout. Nothing is relaxed in a field, so it only estimates the intrinsic coercive field. Real films switch by nuclei and moving walls, at lower fields. The free path holds no atoms, and its barrier depends on the cell's size. It was searched with PET-MAD, on which its way between the saddles rests. The other methods have only the saddle that is highest in the main one.", "known_errors": ["The checks against measurements give mean differences, for r²SCAN+rVV10 unless another method is named. Our marks were set beforehand. A value's is in brackets, and changes between compositions or stresses have to be within 50% of their size, with 80% going the right way.", "The polarisation by the tetragonal route, against spontaneous ones inferred from Y-doped HfO2 films: 12% off on 3 values (mark 20%). This met our marks.", "That polarisation, against √3 times the remanent one of (111) HfO2 films with Ce, Y or Zr: 2.1 times as large on 5 values (mark 20%); the changes are 46% off; 2 of 2 go the right way. This missed our marks. A remanent value counts only the part of a film that is polar and switches.", "The steepest slope of a uniform reversal's energy against its polarisation, on the route where it's least, against the coercive fields along c of (111) HfO2 films with Ce, Y or Zr: 7.7 times as large on 5 values (mark 50%). This missed our marks. Films switch by nuclei and moving walls.", "Barriers have no measured values. Other dopants weren't checked, nor the effects of vacancies or strain.", "VASP's r²SCAN+rVV10 differs by 4% on 22 barriers (of 74 meV per formula unit on average).", "In undoped crystals, on 24 barriers (of 106 meV per formula unit on average), the differences from the RPA are 5% for r²SCAN+rVV10, 7% for r²SCAN, 5% for PBEsol, 9% for LDA and 12% for HSE06.", "The free path is searched twice, the second time harder, and the lower sound one is kept. ", "Our DFT code warns that the Berry phases' mesh is coarse, but 2×2×4 k-points changed 15 polarisations by 0.3% at most.", "Another quasi-random arrangement of the dopants changed 48 uniform barriers by 11% on average, and 37 meV per formula unit at most."], "starting_state": {"r²SCAN+rVV10": {"a_b_c_A": [5.241, 5.04, 5.074], "volume_per_cation_site_A3": 33.5, "by_element": {"Sc": {"coordination": 6.2, "bond_A": 2.137, "bader_charge_e": 2.12}, "Hf": {"coordination": 6.7, "bond_A": 2.129, "bader_charge_e": 2.73}, "Zr": {"coordination": 6.7, "bond_A": 2.141, "bader_charge_e": 2.69}, "O": {"coordination": 3.4, "bond_A": 2.134, "bader_charge_e": -1.36}}, "mean_anion_shifts_from_fluorite_A": {"tetragonal_along_a": 0.341, "polar_along_c": 0.272, "antipolar_along_c": 0.269}}, "gap_eV": {"r²SCAN+rVV10": 3.88, "HSE06": 5.02}}, "uniform_reversal": {"by the tetragonal structure": {"motion": "The threefold oxygens go back through their fluorite sites, and the same layers end polar.", "barrier_meV_per_formula_unit": {"r²SCAN+rVV10": 47.0, "r²SCAN": 47.8, "PBEsol": 44.9, "LDA": 41.1, "HSE06": 45.4}, "polarisation_uC_per_cm2": {"r²SCAN+rVV10": 50.1, "r²SCAN": 48.4, "PBEsol": 50.7, "LDA": 52.6}, "steepest_slope_as_a_field_there_and_back_MV_per_cm": {"r²SCAN+rVV10": [11.7, 11.2], "r²SCAN": [11.6, 10.9], "PBEsol": [11.3, 10.8], "LDA": [10.9, 10.7]}, "reversed_state's_energy_meV_per_formula_unit": {"r²SCAN+rVV10": 6.2, "r²SCAN": 6.4, "PBEsol": 5.7, "LDA": 5.6}, "r²SCAN+rVV10": {"tetragonal_minimum": "yes", "anions'_mean_travel_against_the_cations_A": 0.543, "effective_charge_of_an_anion_over_that_travel_e": -1.96, "images": {"charge_switched_uC_per_cm2": [0.0, 6.4, 12.8, 19.8, 28.4, 36.6, 47.8, 60.9, 71.7, 79.5, 86.7, 93.4, 100.1], "energy_meV_per_formula_unit": [0.0, 6.6, 21.4, 36.5, 43.3, 39.5, 34.0, 40.7, 46.9, 42.0, 28.1, 13.1, 6.2], "largest_force_left_eV_per_A": 0.03}}, "top": {"r²SCAN+rVV10": {"a_b_c_A": [5.201, 5.068, 5.075], "volume_per_cation_site_A3": 33.44, "by_element": {"Sc": {"coordination": 6.0, "bond_A": 2.129, "bader_charge_e": 2.12}, "Hf": {"coordination": 6.4, "bond_A": 2.127, "bader_charge_e": 2.73}, "Zr": {"coordination": 6.4, "bond_A": 2.138, "bader_charge_e": 2.69}, "O": {"coordination": 3.3, "bond_A": 2.133, "bader_charge_e": -1.36}}, "mean_anion_shifts_from_fluorite_A": {"tetragonal_along_a": 0.28, "polar_along_c": -0.11, "antipolar_along_c": -0.085}}, "gap_eV": {"r²SCAN+rVV10": 4.33, "HSE06": 5.48}}}, "with the layers changing roles": {"motion": "The spacer layers turn polar as the polar ones turn into spacers. Halfway is the Pbcn structure, or the tetragonal one where the antipolar shift vanishes.", "barrier_meV_per_formula_unit": {"r²SCAN+rVV10": 105.9, "r²SCAN": 78.7, "PBEsol": 103.4, "HSE06": 64.0}, "HSE06_along_the_band": {"about": "The r²SCAN+rVV10 top is image 8, where the start is 0. HSE06 was run on each inner image whose r²SCAN+rVV10 energy over the start is positive and exceeds 80% of HSE06's at that top, and its highest counts as its top. Its own path wasn't relaxed.", "energy_by_image_meV_per_formula_unit": {"2": 35.0, "3": 55.6, "4": 58.8, "5": 53.5, "6": 45.1, "7": 49.9, "8": 59.3, "9": 64.0, "10": 44.9}}, "another_way": "In r²SCAN+rVV10 this band keeps an antipolar shift halfway, as the Pbcn structure does. A second band to the same state, begun by the tetragonal structure, has a barrier of 53.0 meV per formula unit. So this route's other values aren't for the lowest way to that state.", "polarisation_uC_per_cm2": {"r²SCAN+rVV10": 49.8, "r²SCAN": 48.1, "PBEsol": 50.4, "LDA": 52.5}, "steepest_slope_as_a_field_there_and_back_MV_per_cm": {"r²SCAN+rVV10": [17.7, 15.5], "r²SCAN": [14.7, 12.8], "PBEsol": [16.9, 14.5]}, "reversed_state's_energy_meV_per_formula_unit": {"r²SCAN+rVV10": 13.1, "r²SCAN": 12.8, "PBEsol": 13.8, "LDA": 15.0}, "no_field": "In LDA the band takes another way, or is too irregular for one.", "antipolar_shift_near_halfway_A": {"r²SCAN+rVV10": 0.34, "r²SCAN": 0.38, "PBEsol": 0.33, "LDA": 0.03}, "r²SCAN+rVV10": {"anions'_mean_travel_against_the_cations_A": 0.54, "effective_charge_of_an_anion_over_that_travel_e": -1.96, "images": {"charge_switched_uC_per_cm2": [0.0, 10.1, 21.2, 31.5, 39.9, 46.6, 47.7, 50.4, 53.5, 64.9, 77.2, 89.4, 99.6], "energy_meV_per_formula_unit": [0.0, 14.7, 52.8, 86.3, 101.6, 104.7, 104.5, 104.9, 106.1, 96.5, 63.1, 26.7, 13.1], "largest_force_left_eV_per_A": 0.04}}, "top": {"r²SCAN+rVV10": {"a_b_c_A": [5.525, 5.023, 5.148], "volume_per_cation_site_A3": 35.72, "by_element": {"Sc": {"coordination": 5.4, "bond_A": 2.085, "bader_charge_e": 2.12}, "Hf": {"coordination": 5.7, "bond_A": 2.079, "bader_charge_e": 2.73}, "Zr": {"coordination": 5.7, "bond_A": 2.095, "bader_charge_e": 2.7}, "O": {"coordination": 2.9, "bond_A": 2.088, "bader_charge_e": -1.36}}, "mean_anion_shifts_from_fluorite_A": {"tetragonal_along_a": 0.477, "polar_along_c": -0.021, "antipolar_along_c": 0.306}}, "gap_eV": {"r²SCAN+rVV10": 4.13, "HSE06": 5.29}}}, "across the cation planes": {"motion": "The threefold oxygens go on through a plane of cations, by the Pbcm structure. That moves charge the opposite way to the other two routes.", "barrier_meV_per_formula_unit": {"r²SCAN+rVV10": 149.3, "r²SCAN": 159.9, "PBEsol": 150.2, "LDA": 148.0, "HSE06": 177.7}, "polarisation_uC_per_cm2": {"r²SCAN+rVV10": 66.8, "r²SCAN": 67.9, "PBEsol": 66.6, "LDA": 66.6}, "steepest_slope_as_a_field_there_and_back_MV_per_cm": {"r²SCAN+rVV10": [17.0], "r²SCAN": [17.5, 17.2], "PBEsol": [17.2, 16.7], "LDA": [17.7, 17.2]}, "reversed_state's_energy_meV_per_formula_unit": {"r²SCAN+rVV10": 2.6, "r²SCAN": 2.6, "PBEsol": 2.3, "LDA": 2.3}, "r²SCAN+rVV10": {"anions'_mean_travel_against_the_cations_A": 0.703, "effective_charge_of_an_anion_over_that_travel_e": -2.02, "images": {"charge_switched_uC_per_cm2": [0.0, 8.2, 19.0, 32.6, 49.2, 67.9, 84.8, 100.6, 114.6, 125.6, 133.6], "energy_meV_per_formula_unit": [0.0, 9.0, 41.1, 87.9, 130.6, 149.3, 132.5, 89.7, 42.3, 11.6, 2.6], "largest_force_left_eV_per_A": 0.05}}, "top": {"r²SCAN+rVV10": {"a_b_c_A": [5.269, 4.996, 4.986], "volume_per_cation_site_A3": 32.82, "by_element": {"Sc": {"coordination": 5.4, "bond_A": 2.086, "bader_charge_e": 2.1}, "Hf": {"coordination": 6.1, "bond_A": 2.111, "bader_charge_e": 2.71}, "Zr": {"coordination": 6.1, "bond_A": 2.127, "bader_charge_e": 2.67}, "O": {"coordination": 3.1, "bond_A": 2.105, "bader_charge_e": -1.35}}, "mean_anion_shifts_from_fluorite_A": {"tetragonal_along_a": 0.351, "polar_along_c": 0.618, "antipolar_along_c": 0.618}}, "gap_eV": {"r²SCAN+rVV10": 3.83, "HSE06": 4.9}}}}, "easiest_uniform_route": {"r²SCAN+rVV10": "by the tetragonal structure", "r²SCAN": "by the tetragonal structure", "PBEsol": "by the tetragonal structure", "HSE06": "by the tetragonal structure", "note": "r²SCAN+rVV10 counts the second band with the layers changing roles. The other methods have only the first bands."}, "lowest_free_path_found": {"search": "PET-MAD relaxed 14 paths, towards 3 reversed states. The one that was kept, by its r²SCAN+rVV10 top, began as the route by the tetragonal structure, taken as a moving front. It has 2 high summits in PET-MAD, of which r²SCAN+rVV10 refined 1. No path began from the second, lower band with the layers changing roles, which might have led to a lower one.", "barrier_meV_per_formula_unit": {"r²SCAN+rVV10": 44.2, "r²SCAN": 45.1, "PBEsol": 42.0, "LDA": 37.8, "HSE06": 43.0}, "note": "Its rows of oxygen are in step at its top, as at a saddle of uniform reversal, though a single atom can lead the motion there. That top is lower than the bands above found.", "r²SCAN+rVV10": {"barrier_eV_per_cell": 1.41, "rows_of_oxygen_at_the_top": {"under a fifth of the way": 0, "on their way": 7, "over four fifths of the way": 1}}, "top": {"r²SCAN+rVV10": {"a_b_c_A": [5.197, 5.067, 5.077], "volume_per_cation_site_A3": 33.42, "by_element": {"Sc": {"coordination": 6.1, "bond_A": 2.137, "bader_charge_e": 2.12}, "Hf": {"coordination": 6.5, "bond_A": 2.13, "bader_charge_e": 2.73}, "Zr": {"coordination": 6.4, "bond_A": 2.138, "bader_charge_e": 2.69}, "O": {"coordination": 3.3, "bond_A": 2.134, "bader_charge_e": -1.36}}, "mean_anion_shifts_from_fluorite_A": {"tetragonal_along_a": 0.279, "polar_along_c": -0.113, "antipolar_along_c": -0.085}}, "gap_eV": {"r²SCAN+rVV10": 4.34, "HSE06": 5.49}}}, "changes": {"from": "Hf0.5Zr0.5O2, stress-free", "the barrier to uniform reversal by the tetragonal structure, in meV per formula unit": {"r²SCAN+rVV10": -15.2, "r²SCAN": -13.3, "LDA": -15.8, "HSE06": -14.0, "methods_agree_on_the_sign": "yes"}, "the barrier to uniform reversal with the layers changing roles, in meV per formula unit": {"r²SCAN+rVV10": 7.6, "r²SCAN": 8.6, "PBEsol": 6.1, "HSE06": 9.7, "methods_agree_on_the_sign": "yes among these, but there is no value in LDA"}, "the barrier to uniform reversal across the cation planes, in meV per formula unit": {"r²SCAN+rVV10": 1.1, "r²SCAN": -1.9, "PBEsol": -2.2, "LDA": -0.3, "HSE06": -3.8, "methods_agree_on_the_sign": "too close to tell"}, "the barrier on the lowest free path found, in meV per formula unit": {"methods_agree_on_the_sign": "yes", "note": "The two paths lead to different reversed states, by different routes, which the methods can rank differently. The two paths differ in kind, as only one has its rows in step at its top."}, "the polarisation that reverses by the tetragonal structure, in μC/cm²": {"r²SCAN+rVV10": -3.7, "r²SCAN": -3.6, "PBEsol": -3.8, "LDA": -4.1, "methods_agree_on_the_sign": "yes"}, "the polarisation that reverses across the cation planes, in μC/cm²": {"r²SCAN+rVV10": -0.5, "r²SCAN": -0.6, "PBEsol": -0.4, "LDA": -0.1, "methods_agree_on_the_sign": "too close to tell"}}, "r²SCAN+rVV10_structure_at_the_top_by_the_tetragonal_structure": {"cell_A": [[10.402, 0.0, 0.0], [0.0, 10.136, 0.0], [0.0, 0.0, 10.151]], "fractional_positions": {"Sc": "0.9894 0.0046 0.0311; 0.2492 0.5163 0.2889", "Hf": "0.9947 0.0051 0.5252; 0.0029 0.2487 0.7772; 0.9949 0.5004 0.5222; 0.0092 0.7513 0.2709; 0.2383 0.2491 0.5246; 0.2397 0.7438 0.5266; 0.5096 0.2435 0.2821; 0.5005 0.2492 0.7766; 0.5099 0.5106 0.0137; 0.4936 0.5005 0.5198; 0.5050 0.7430 0.2736; 0.7613 0.0059 0.7762; 0.7384 0.2467 0.0284; 0.7431 0.2450 0.5300; 0.7448 0.7553 0.0246", "Zr": "0.0093 0.2501 0.2713; 0.9953 0.5056 0.0296; 0.0058 0.7496 0.7790; 0.2555 0.0044 0.2748; 0.2528 0.9955 0.7689; 0.2336 0.2311 0.0102; 0.2562 0.5034 0.7769; 0.2438 0.7452 0.0274; 0.4943 0.0031 0.0229; 0.4932 0.0030 0.5255; 0.5045 0.7515 0.7675; 0.7599 0.0042 0.2776; 0.7555 0.5033 0.2766; 0.7603 0.5079 0.7743; 0.7478 0.7482 0.5233", "O": "0.1408 0.1172 0.1478; 0.1046 0.1207 0.3964; 0.1443 0.1159 0.6445; 0.1031 0.1158 0.8970; 0.1116 0.3674 0.1291; 0.1558 0.3696 0.3877; 0.0856 0.3589 0.6286; 0.1573 0.3567 0.8718; 0.1440 0.6216 0.1509; 0.1036 0.6244 0.4010; 0.1466 0.6137 0.6477; 0.1070 0.6134 0.8983; 0.0928 0.8640 0.1300; 0.1635 0.8656 0.3829; 0.0923 0.8643 0.6314; 0.1645 0.8530 0.8759; 0.3899 0.1522 0.1423; 0.3555 0.1372 0.3981; 0.3950 0.1306 0.6488; 0.3523 0.1226 0.8922; 0.4073 0.3931 0.3656; 0.3413 0.3827 0.6340; 0.3995 0.3747 0.9086; 0.3962 0.6101 0.1493; 0.3572 0.6425 0.4011; 0.3966 0.6263 0.6481; 0.3604 0.6276 0.8987; 0.3413 0.8891 0.1285; 0.4169 0.8957 0.3712; 0.3450 0.8803 0.6285; 0.4106 0.8851 0.8790; 0.6410 0.1173 0.1519; 0.6088 0.1157 0.4032; 0.6445 0.1209 0.6549; 0.6002 0.1311 0.9036; 0.5777 0.3644 0.1346; 0.6588 0.3603 0.3846; 0.5863 0.3623 0.6329; 0.6539 0.3783 0.8894; 0.6492 0.6185 0.1414; 0.6032 0.6127 0.3920; 0.6466 0.6165 0.6411; 0.6101 0.6301 0.8919; 0.5862 0.8584 0.1275; 0.6623 0.8562 0.3749; 0.5944 0.8649 0.6294; 0.6584 0.8774 0.8863; 0.8893 0.1400 0.1470; 0.8561 0.1341 0.4000; 0.8958 0.1342 0.6458; 0.8485 0.1451 0.8926; 0.8408 0.3895 0.1284; 0.9094 0.3893 0.3770; 0.8383 0.3887 0.6292; 0.9122 0.3950 0.8783; 0.8962 0.6356 0.1486; 0.8547 0.6314 0.3973; 0.8989 0.6328 0.6469; 0.8566 0.6393 0.8987; 0.8406 0.8891 0.1325; 0.9132 0.8887 0.3808; 0.8415 0.8915 0.6284; 0.9107 0.8941 0.8773"}}, "notes_on_the_results": {"doubts": ["In LDA the band with the layers changing roles settled on another way than in r²SCAN+rVV10, so its top (47.9 meV per formula unit) isn't counted as this route's barrier."]}, "run_times": ["tighter r²SCAN+rVV10 relaxations of the phases in our DFT code, 15 runs (95 atoms): 70 to 164 s each on 8 vCPUs (Intel Xeon).", "one route's r²SCAN+rVV10 relaxations and elastic bands in our DFT code, with starts and steps from PET-MAD, 3 runs (95 atoms): 853 to 1,130 s each on 4 vCPUs (AMD EPYC).", "a search for paths with PET-MAD, and its r²SCAN+rVV10 saddles in our DFT code (95 atoms): 946 s on 8 vCPUs (AMD EPYC).", "a search for paths with PET-MAD, and its r²SCAN+rVV10 saddles in our DFT code (95 atoms): 936 s on 16 vCPUs (AMD EPYC).", "r²SCAN+rVV10 single points in our DFT code, with a search for lower electronic states and Bader charges (95 atoms): 1,075 s on 8 vCPUs (AMD EPYC).", "the phases, bands and saddle relaxed again in r²SCAN, in our DFT code, with steps from PET-MAD (95 atoms): 2,010 s on 4 vCPUs (AMD EPYC).", "tighter r²SCAN relaxations of the phases in our DFT code (95 atoms): 351 s on 8 vCPUs (Intel Xeon).", "r²SCAN single points in our DFT code, with a search for lower electronic states (95 atoms): 518 s on 8 vCPUs (AMD EPYC).", "the phases, bands and saddle relaxed again in PBEsol, in our DFT code, with steps from PET-MAD (95 atoms): 1,610 s on 4 vCPUs (AMD EPYC).", "tighter PBEsol relaxations of the phases in our DFT code (95 atoms): 288 s on 8 vCPUs (Intel Xeon).", "PBEsol single points in our DFT code, with a search for lower electronic states (95 atoms): 161 s on 8 vCPUs (AMD EPYC).", "the phases, bands and saddle relaxed again in LDA, in our DFT code, with steps from PET-MAD (95 atoms): 2,210 s on 4 vCPUs (AMD EPYC).", "tighter LDA relaxations of the phases in our DFT code (95 atoms): 248 s on 8 vCPUs (Intel Xeon).", "LDA single points in our DFT code, with a search for lower electronic states (95 atoms): 98 s on 8 vCPUs (AMD EPYC).", "HSE06 single points in our DFT code, with a search for lower electronic states (95 atoms): 109 s on one H200.", "r²SCAN+rVV10 single points in our DFT code, with a search for lower electronic states and Berry phases (95 atoms): 1,333 s on 8 vCPUs (AMD EPYC).", "r²SCAN single points in our DFT code, with a search for lower electronic states and Berry phases (95 atoms): 1,568 s on 8 vCPUs (AMD EPYC).", "PBEsol single points in our DFT code, with a search for lower electronic states and Berry phases (95 atoms): 369 s on 8 vCPUs (AMD EPYC).", "LDA single points in our DFT code, with a search for lower electronic states and Berry phases (95 atoms): 405 s on 8 vCPUs (AMD EPYC).", "r²SCAN+rVV10 single points in our DFT code, with a search for lower electronic states, 2 runs (95 atoms): 196 to 236 s each on 8 vCPUs (AMD EPYC).", "one route's r²SCAN+rVV10 relaxations and elastic bands in our DFT code, with starts and steps from PET-MAD (95 atoms): 1,014 s on 8 vCPUs (Intel Xeon).", "r²SCAN+rVV10 single points in our DFT code, with a search for lower electronic states (95 atoms): 152 s on 16 vCPUs (AMD EPYC).", "HSE06 single points in our DFT code, with a search for lower electronic states (95 atoms): 92 s on one H100."]}